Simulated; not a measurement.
{"formula": "Cs3K(SeO3)2", "space_group": "P-3m1", "property": "spin–orbit splittings at the band edges", "method": {"name": "r²SCAN with spin–orbit coupling", "program": "dft", "known_error": "In our tests on 11 semiconductors with no atom heavier than tellurium, r²SCAN's split-off energies were typically 5% under the measured ones (in Carrier and Wei, arXiv:cond-mat/0403409), while its gaps are usually too narrow, and its spin splittings have had only one test against measurement (Sakano et al., arXiv:1205.3005)."}, "notes": ["The bands, and so the gap, were made self-consistent with spin–orbit coupling, with no atom moved.", "The crystal has an inversion, which with time reversal keeps every level twofold, so no band's spins are split.", "The remaining notes are on the crystal's structure and ground state.", "The gap in r²SCAN is typically 20 to 30% too narrow, by our tests."], "values": {"r²SCAN_gap_without_the_coupling_eV": 4.62, "r²SCAN_gap_with_the_coupling_eV": 4.6, "valence_top_at": "A", "conduction_bottom_at": "A", "valence_spin_splitting_meV": 0, "valence_spin_splitting_coefficient_α_eV_Å": 0, "conduction_spin_splitting_meV": 0, "conduction_spin_splitting_coefficient_α_eV_Å": 0}, "structure": {"cell": {"a": 6.418, "c": 7.827}, "sites": [["Cs", "1a", 0, 0, 0], ["Cs", "2d", "1/3", "2/3", 0.3434], ["K", "1b", 0, 0, 0.5], ["Se", "2d", "1/3", "2/3", 0.8037], ["O", "6i", 0.1947, 0.8053, 0.7128]], "relaxed_in": "r²SCAN", "starting_structure": "a calculated one, made by putting other elements into a structure from the Materials Project or the Crystallography Open Database and relaxing it with the learned potential PET-OMat"}, "ground_state": {"method": "r²SCAN", "program": "dft", "energy_above_hull_meV_per_atom": 0, "magnetic_order": "none"}, "notes_on_the_results": {"notes": ["Without the coupling, neither edge is a threefold level that lies clear of the other bands, so no split-off energy is given."]}, "run_times": {"this_property": ["r²SCAN+SOC single point with band energies (12 atoms, 36 k-points, with a search for the band edges over many further k-points): 11 s on 16 vCPUs (AMD EPYC)."]}}